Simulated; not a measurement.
{"material": "AlN with Mg on 12.5% of the cation sites and Zr on 12.5% of the cation sites, with the dopants confined to every second basal plane, stress-free", "series": ["AlN with 6 Mg on cation sites and 6 Zr on cation sites, in a cell of 48 formula units, stress-free: the dopants' arrangement changes", "AlN with n Mg on cation sites and n Zr on cation sites, in a cell of 48 formula units, with the dopants confined to every second basal plane, stress-free: the number n changes"], "method": "Plane-wave PAW DFT in our DFT code, with static nuclei, in a neutral periodic cell of 48 formula units, Al36Mg6Zr6N48. Structures were searched with the learned potential PET-MAD, which also proposed the steps, and relaxed on r²SCAN+rVV10's forces at the k-point (¼, ¼, ¼). Values in r²SCAN, PBEsol and LDA are each relaxed again in that functional, on its own lattice, and HSE06's are single points on the r²SCAN+rVV10 structures. Energies, gaps and charges are taken on four k-points that include Γ, after a search for lower electronic states, which also tries spin in the main method, and in the others if the gap is narrow. A gap is between the last filled and the first empty level there, a defect's included. The smooth cutoff is centred at 570 eV, or 510 eV in HSE06. The cell's size and c/a are free, and it keeps its hexagonal shape. Coordinations are Hoppe's effective ones, with their weighted bond lengths. The dopants' and vacancies' sites aren't searched again in the reversed state, so it can differ in energy. Uniform reversal is a climbing elastic band on which the columns of atoms along c are held in step. The atoms are otherwise free. A barrier is its top over the starting state. That top wasn't tested for a second unstable direction, so a lower way may lie beside it. The polarisation is half the charge that a reversal moves along c, by Berry phases. Those phases, and the images' and the reversed state's energies, are at (¼, ¼, ¼). The steepest slope is the field along c at which the band's own path would run downhill throughout. Nothing is relaxed in a field, so it only estimates the intrinsic coercive field. Real films switch by nuclei and moving walls, at lower fields. The free path holds no atoms, and its barrier depends on the cell's size. It was searched with PET-MAD, on which its way between the saddles rests. The other methods have only the saddle that is highest in the main one.", "known_errors": ["The checks against measurements give mean differences, for r²SCAN+rVV10 unless another method is named. Our marks were set beforehand. A value's is in brackets, and changes between compositions or stresses have to be within 50% of their size, with 80% going the right way.", "The polarisation, against the remanent one of AlScN, AlBN, AlYN, AlGdN, GaScN and ZnMgO films: 7% off on 15 values (mark 10%); the changes are 37% off; 6 of 6 go the right way. This met our marks.", "The steepest slope of a uniform reversal's energy against its polarisation, in stress-free cells, against alloy films' coercive fields: 4.0 times as large on 9 values (mark 50%). This missed our marks. In clamped AlScN it's 6 times. Films switch by nuclei and moving walls.", "That slope's relative changes, against those of coercive fields: the changes are 39% off; 12 of 14 go the right way. This met our marks.", "Barriers have no measured values. Other dopants weren't checked, nor the effects of vacancies.", "VASP's r²SCAN+rVV10 differs by 1% on 6 barriers (of 228 meV per formula unit on average).", "In undoped crystals, on 24 barriers (of 409 meV per formula unit on average), the differences from the RPA are 3% for r²SCAN+rVV10, 4% for r²SCAN, 8% for PBEsol, 4% for LDA and 2% for HSE06.", "The free path is searched twice, the second time harder, and the lower sound one is kept. ", "Our DFT code warns that the Berry phases' mesh is coarse, but 2×2×4 k-points changed 7 polarisations by 0.2% at most.", "Another quasi-random arrangement of the dopants changed 12 uniform barriers by 4% on average, and 19 meV per formula unit at most."], "starting_state": {"r²SCAN+rVV10": {"a_A": 3.199, "c_A": 5.065, "c_over_a": 1.584, "mean_u": 0.3849, "least_and_most_buckling_of_a_column_A": [0.39, 0.66], "volume_per_cation_site_A3": 22.44, "by_element": {"Al": {"coordination": 3.9, "bond_A": 1.905, "bader_charge_e": 2.49}, "Mg": {"coordination": 3.9, "bond_A": 2.026, "bader_charge_e": 1.69}, "Zr": {"coordination": 3.9, "bond_A": 2.046, "bader_charge_e": 2.29}, "N": {"coordination": 3.9, "bond_A": 1.931, "bader_charge_e": -2.37}}}, "gap_eV": {"r²SCAN+rVV10": 2.68, "HSE06": 3.49}}, "uniform_reversal": {"by the layered hexagonal structure": {"motion": "Each buckled layer flattens, and buckles the other way.", "barrier_meV_per_formula_unit": {"r²SCAN+rVV10": 153.5, "r²SCAN": 162.8, "PBEsol": 119.8, "LDA": 117.1, "HSE06": 146.7}, "polarisation_uC_per_cm2": {"r²SCAN+rVV10": 122.8, "r²SCAN": 122.7, "PBEsol": 121.5, "LDA": 123.2}, "steepest_slope_as_a_field_there_and_back_MV_per_cm": {"r²SCAN+rVV10": [22.9, 22.9], "r²SCAN": [24.3, 23.8], "PBEsol": [19.0, 19.0], "LDA": [19.0, 19.0]}, "reversed_state's_energy_meV_per_formula_unit": {"r²SCAN+rVV10": 0.0, "r²SCAN": 0.0, "PBEsol": 0.0, "LDA": -0.1}, "r²SCAN+rVV10": {"anions'_mean_travel_against_the_cations_A": 1.166, "effective_charge_of_an_anion_over_that_travel_e": -2.95, "images": {"charge_switched_uC_per_cm2": [0.0, 7.8, 19.7, 37.8, 63.6, 98.5, 124.4, 147.4, 182.6, 208.3, 226.2, 238.0, 245.6], "energy_meV_per_formula_unit": [0.0, 13.6, 51.5, 101.4, 140.6, 152.9, 152.2, 153.0, 140.1, 100.2, 50.3, 12.9, 0.0], "largest_force_left_eV_per_A": 0.05}}, "top": {"r²SCAN+rVV10": {"a_A": 3.376, "c_A": 4.319, "c_over_a": 1.28, "mean_u": 0.5213, "least_and_most_buckling_of_a_column_A": [-0.1, -0.06], "volume_per_cation_site_A3": 21.31, "by_element": {"Al": {"coordination": 4.3, "bond_A": 1.96, "bader_charge_e": 2.51}, "Mg": {"coordination": 4.5, "bond_A": 2.042, "bader_charge_e": 1.7}, "Zr": {"coordination": 4.8, "bond_A": 2.076, "bader_charge_e": 2.33}, "N": {"coordination": 4.4, "bond_A": 1.985, "bader_charge_e": -2.39}}}, "gap_eV": {"r²SCAN+rVV10": 1.7, "HSE06": 2.44}}}}, "lowest_free_path_found": {"search": "PET-MAD relaxed 10 paths, towards 1 reversed state. The one that was kept, by its r²SCAN+rVV10 top, began as the route by the layered hexagonal structure, taken by single columns. It has 20 high summits in PET-MAD, of which r²SCAN+rVV10 refined 1.", "barrier_meV_per_formula_unit": {"r²SCAN+rVV10": 76.0, "r²SCAN": 73.9, "PBEsol": 70.5, "LDA": 73.2, "HSE06": 71.4}, "r²SCAN+rVV10": {"barrier_eV_per_cell": 3.65, "barrier_over_the_lowest_uniform_one": 0.5, "columns_at_the_top": {"under a fifth of the way": 4, "on their way": 1, "over four fifths of the way": 19}}, "top": {"r²SCAN+rVV10": {"a_A": 3.217, "c_A": 5.067, "c_over_a": 1.575, "mean_u": 0.5725, "least_and_most_buckling_of_a_column_A": [-0.67, 0.66], "volume_per_cation_site_A3": 22.7, "by_element": {"Al": {"coordination": 3.9, "bond_A": 1.904, "bader_charge_e": 2.49}, "Mg": {"coordination": 3.8, "bond_A": 2.018, "bader_charge_e": 1.69}, "Zr": {"coordination": 3.9, "bond_A": 2.046, "bader_charge_e": 2.29}, "N": {"coordination": 3.8, "bond_A": 1.93, "bader_charge_e": -2.37}}}, "gap_eV": {"r²SCAN+rVV10": 2.5, "HSE06": 3.3}}}, "changes": {"from": "AlN with Mg on 12.5% of the cation sites and Zr on 12.5% of the cation sites, stress-free", "the barrier to uniform reversal by the layered hexagonal structure, in meV per formula unit": {"r²SCAN+rVV10": 32.3, "r²SCAN": 32.8, "PBEsol": 28.2, "LDA": 29.2, "HSE06": 29.1, "methods_agree_on_the_sign": "yes"}, "the barrier on the lowest free path found, in meV per formula unit": {"r²SCAN+rVV10": 10.2, "r²SCAN": 11.2, "PBEsol": 7.4, "LDA": 7.1, "HSE06": 8.9, "methods_agree_on_the_sign": "yes"}, "the polarisation that reverses by the layered hexagonal structure, in μC/cm²": {"r²SCAN+rVV10": 5.2, "r²SCAN": 4.8, "PBEsol": 5.4, "LDA": 6.1, "methods_agree_on_the_sign": "yes"}}, "r²SCAN+rVV10_structure_at_the_top_by_the_layered_hexagonal_structure": {"cell_A": [[10.127, 0.0, 0.0], [0.0, 11.694, 0.0], [0.0, 0.0, 8.639]], "fractional_positions": {"Al": "0.9920 0.0103 0.9655; 0.1587 0.2485 0.9652; 0.9960 0.1695 0.2186; 0.1573 0.4128 0.1952; 0.9888 0.0060 0.4661; 0.1571 0.2499 0.4665; 0.9981 0.1683 0.7130; 0.1581 0.4128 0.7354; 0.9884 0.6571 0.2081; 0.1629 0.9326 0.2317; 0.9917 0.4914 0.4683; 0.9882 0.6579 0.7222; 0.1634 0.9303 0.7001; 0.3333 0.1809 0.2322; 0.5085 0.4141 0.1954; 0.5113 0.2503 0.4675; 0.3340 0.1797 0.6996; 0.5066 0.4137 0.7353; 0.3320 0.6580 0.2044; 0.5058 0.9297 0.2280; 0.3319 0.6599 0.7262; 0.5056 0.9263 0.7042; 0.8334 0.2486 0.9630; 0.6700 0.1685 0.2036; 0.8327 0.4101 0.2123; 0.6778 0.0062 0.4677; 0.8307 0.2481 0.4689; 0.6679 0.1671 0.7270; 0.8344 0.4109 0.7186; 0.6739 0.4918 0.9620; 0.6798 0.6555 0.2131; 0.8345 0.9178 0.2068; 0.6751 0.4910 0.4696; 0.8343 0.7524 0.4680; 0.6803 0.6576 0.7177; 0.8342 0.9167 0.7239", "Mg": "0.9918 0.4924 0.9640; 0.5040 0.2513 0.9654; 0.3356 0.0130 0.4649; 0.3317 0.4895 0.9642; 0.6762 0.0041 0.9648; 0.8340 0.7532 0.9645", "Zr": "0.1561 0.7587 0.9665; 0.1563 0.7499 0.4656; 0.3326 0.0143 0.9695; 0.5101 0.7486 0.9669; 0.3323 0.4808 0.4703; 0.5094 0.7476 0.4651", "N": "0.9960 0.0047 0.2307; 0.1601 0.2517 0.2302; 0.9959 0.1668 0.4767; 0.1502 0.4087 0.4842; 0.0000 0.0037 0.7236; 0.1637 0.2470 0.7238; 0.9972 0.1693 0.9772; 0.1597 0.4052 0.9705; 0.9966 0.4967 0.2351; 0.1682 0.7498 0.2239; 0.9885 0.6577 0.4778; 0.1542 0.9268 0.4709; 0.9954 0.4979 0.7173; 0.1666 0.7554 0.7228; 0.9972 0.6618 0.9766; 0.1531 0.9340 0.9846; 0.3345 0.0067 0.2296; 0.5054 0.2526 0.2347; 0.3322 0.1885 0.4704; 0.5158 0.4118 0.4839; 0.3348 0.0053 0.7196; 0.5008 0.2496 0.7179; 0.3229 0.1820 0.9851; 0.5123 0.4228 0.9709; 0.3309 0.4963 0.2227; 0.5010 0.7412 0.2239; 0.3317 0.6608 0.4822; 0.5120 0.9222 0.4697; 0.3313 0.4977 0.7261; 0.5020 0.7494 0.7229; 0.3305 0.6665 0.9720; 0.5042 0.9202 0.9864; 0.6722 0.0027 0.2360; 0.8334 0.2485 0.2303; 0.6707 0.1667 0.4822; 0.8327 0.4098 0.4780; 0.6683 0.9994 0.7165; 0.8358 0.2484 0.7235; 0.6769 0.1712 0.9723; 0.8247 0.4065 0.9765; 0.6704 0.4959 0.2313; 0.8334 0.7492 0.2363; 0.6804 0.6564 0.4779; 0.8356 0.9155 0.4804; 0.6722 0.4974 0.7228; 0.8337 0.7490 0.7162; 0.6759 0.6516 0.9767; 0.8457 0.9204 0.9739"}}, "run_times": ["one route's r²SCAN+rVV10 relaxations and elastic bands in our DFT code, with starts and steps from PET-MAD (96 atoms): 578 s on 8 vCPUs (AMD EPYC 9755).", "a search for paths with PET-MAD, and its r²SCAN+rVV10 saddles in our DFT code, 2 runs (96 atoms): 2,227 to 4,477 s each on 16 vCPUs (AMD EPYC, Intel Xeon 6975P-C).", "r²SCAN+rVV10 single points in our DFT code, with a search for lower electronic states and Bader charges (96 atoms): 602 s on 8 vCPUs (AMD EPYC 9755).", "the phases, bands and saddle relaxed again in r²SCAN, in our DFT code, with steps from PET-MAD (96 atoms): 430 s on 8 vCPUs (AMD EPYC 9755).", "r²SCAN single points in our DFT code, with a search for lower electronic states (96 atoms): 320 s on 8 vCPUs (AMD EPYC 9755).", "the phases, bands and saddle relaxed again in PBEsol, in our DFT code, with steps from PET-MAD (96 atoms): 362 s on 8 vCPUs (AMD EPYC 9755).", "PBEsol single points in our DFT code, with a search for lower electronic states (96 atoms): 73 s on 8 vCPUs (AMD EPYC 9755).", "the phases, bands and saddle relaxed again in LDA, in our DFT code, with steps from PET-MAD (96 atoms): 324 s on 8 vCPUs (AMD EPYC 9755).", "LDA single points in our DFT code, with a search for lower electronic states (96 atoms): 53 s on 8 vCPUs (AMD EPYC 9755).", "HSE06 single points in our DFT code, with a search for lower electronic states (96 atoms): 33 s on one H100.", "r²SCAN+rVV10 single points in our DFT code, with a search for lower electronic states and Berry phases (96 atoms): 435 s on 8 vCPUs (AMD EPYC 9755).", "r²SCAN single points in our DFT code, with a search for lower electronic states and Berry phases (96 atoms): 327 s on 8 vCPUs (AMD EPYC 9755).", "PBEsol single points in our DFT code, with a search for lower electronic states and Berry phases (96 atoms): 104 s on 8 vCPUs (AMD EPYC 9755).", "LDA single points in our DFT code, with a search for lower electronic states and Berry phases (96 atoms): 103 s on 8 vCPUs (AMD EPYC 9755)."]}